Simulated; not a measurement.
{"formula": "AgFeCl5", "space_group": "C2/c", "property": "effective masses", "method": {"name": "r²SCAN+U+rVV10 without spin–orbit coupling or phonons, as the bare bands' conductivity masses, averaged over each edge's carriers at 300 K", "program": "The DFT code and BoltzTraP2 26.3.1", "known_error": "We have no test on magnets, whose masses depend strongly on the functional and the U."}, "notes": ["A carrier's mass is the harmonic mean over directions.", "The distance to the next band is the least at one k-point, among the states within 0.1 eV of the edge.", "The moments are held in their order, which a real crystal may have lost at 300 K. Another order, even of nearly the same energy, can halve or double a heavy mass.", "Values are capped at 50 mₑ. A heavier mass is only rough, and the interpolation's noise can make it far too light.", "These masses can depend strongly on the U, and with the same U two codes differed by a quarter in one of our tests. Real carriers in such a crystal may hop as small polarons, which are left out.", "The remaining notes are on the crystal's structure and ground state.", "In our tests on five chlorides and bromides, the gap in r²SCAN with a U was up to 1.5 eV too narrow.", "r²SCAN+U+rVV10 can choose the wrong magnetic order, or give one to a crystal that really has none."], "caution": "Some of these results are doubtful; see the notes after them.", "structure": {"cell": {"a": 9.305, "b": 9.638, "c": 9.409, "beta": 119.38}, "sites": [["Ag", "4a", 0, 0, 0], ["Fe", "4e", 0, 0.4175, 0.25], ["Cl", "4e", 0, 0.9345, 0.25], ["Cl", "8f", 0.0317, 0.2956, 0.458], ["Cl", "8f", 0.2082, 0.4284, 0.8437]], "relaxed_in": "r²SCAN+U+rVV10 (U = 2.5 eV on Fe)", "starting_structure": "a calculated one from the Alexandria database"}, "values": {"electron_mass_mₑ": 0.64, "electron_masses_by_direction_mₑ": {"along c": 0.31, "normal to the bc plane": 0.67, "along b": "over 50"}, "electron_density_of_states_mass_mₑ": 1.9, "effective_density_of_conduction_states_at_300_K_per_cm3": 6.6e+19, "distance_to_the_next_conduction_band_of_its_spin_eV": 0.18, "hole_mass_mₑ": 0.77, "hole_masses_by_direction_mₑ": {"at 4° from c": 0.39, "at 4° from the normal to the bc plane": 0.78, "along b": "over 50"}, "hole_density_of_states_mass_mₑ": 2.2, "effective_density_of_valence_states_at_300_K_per_cm3": 8.4e+19, "distance_to_the_next_valence_band_of_its_spin_eV": 0.14}, "ground_state": {"method": "r²SCAN+U+rVV10", "program": "dft", "energy_above_hull_meV_per_atom": 66, "magnetic_order": "antiferromagnetic"}, "notes_on_the_results": {"notes": ["Electrons: 0.31 mₑ along c, 0.67 normal to the bc plane and 75 along b, with a harmonic mean of 0.64. Their density-of-states mass, with all bands and valleys, is 1.90 mₑ. At the edge's own wavevector, the next band of its spin lies 0.37 eV higher. Among the states within 0.1 eV of the edge, that vertical distance falls to about 0.18 eV.", "Holes: 0.39 mₑ at 4° from c, 0.78 at 4° from the normal to the bc plane and 90 along b, with a harmonic mean of 0.77. Their density-of-states mass, with all bands and valleys, is 2.23 mₑ. At the edge's own wavevector, the next band of its spin lies 0.35 eV lower. Among the states within 0.1 eV of the edge, that vertical distance falls to about 0.14 eV.", "The gap of these bands, 0.14 eV, is well under HSE06's, 0.99, but HSE06 can overstate the gaps of such compounds, so either may be the nearer.", "The real crystal may be a metal, without these band edges.", "The magnetic cell is twice as large as the crystal's primitive cell. That folds the bands, so the next band can be the same one, brought from another wavevector.", "The remaining notes are on the crystal's structure and ground state.", "The crystal's relaxation moved far from the starting structure."]}, "run_times": {"this_property": ["r²SCAN+U+rVV10 single point with band energies, 8 runs (28 atoms, 144 k-points, spin-polarised): from 90 s (bands at 20 k-points) to 6.1 min (bands at 160 k-points) on 16 vCPUs (Intel Xeon), summing to 30 min.", "BoltzTraP2, band interpolation and Boltzmann transport (28 atoms, 10 bands, 574 irreducible k-points): 43 s on 4 vCPUs (AMD EPYC).", "Together these used 8.0 vCPU-hours."]}}